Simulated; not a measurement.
{"formula": "SrMoO3", "space_group": "C2/m", "property": "surface energy and band edges", "of": {"face": "(1 1 -1)", "termination": "half a plane of Mo, with O at 1.02 Å beneath it as cut"}, "method": {"name": "r²SCAN+U (U = 2.7 eV on Mo) on a slab", "program": "dft"}, "notes": ["Those differ slightly, which adds to the error of any difference between the runs, and can by itself fail a check.", "The cut leaves half of one plane on each side, and a face that ends in a whole plane can have very different values.", "The cut breaks 21.5 Sr–O (2.70 to 3.04 Å) and 10.8 Mo–O (1.98 to 2.05 Å) bonds per nm², for the two new faces together.", "In the slab, the orbitals that have a U started from the crystal's own filling. The free atoms were slightly shaken. The outer ions' other fillings weren't searched, and one may lie lower.", "The slab is bare and stoichiometric. A learned potential (PET-OMat) chose its cut and starting positions, from which r²SCAN+U relaxed it, with its middle held.", "The remaining notes are on the crystal's structure and ground state.", "The gap in r²SCAN+U may be too narrow, but a U on Mo or W can also open a gap in a crystal that is really a metal.", "r²SCAN+U can choose the wrong magnetic order, or give one to a crystal that really has none.", "With a U, an order of the d orbitals can distort a crystal far more than it really does."], "caution": "Some of these results are doubtful; see the notes after them.", "values": {"surface_energy_J_per_m2": null, "ionisation_energy_eV": null, "electron_affinity_eV": null}, "structure": {"cell": {"a": 7.874, "b": 8.086, "c": 5.596, "beta": 133.94}, "sites": [["Sr", "4i", 0.2489, 0, 0.4986], ["Mo", "4e", 0.25, 0.25, 0], ["O", "4g", 0, 0.2223, 0], ["O", "4h", 0, 0.2142, 0.5], ["O", "4i", 0.3062, 0, 0.0582]], "relaxed_in": "r²SCAN+U (U = 2.7 eV on Mo)", "starting_structure": "a calculated one from the Materials Project", "slab": {"atoms": 60, "thickness_A": 13.8, "surface_cell": {"a": 5.71, "b": 9.77, "gamma": 90.3}}}, "ground_state": {"method": "r²SCAN+U", "program": "dft", "energy_above_hull_meV_per_atom": 9, "magnetic_order": "antiferromagnetic"}, "notes_on_the_results": {"notes": ["The slab, or the cell that it's set against, may not have kept the crystal's state of spins and orbitals. So its figures are unreliable, and none is given as a value.", "The remaining notes are on the crystal's structure and ground state.", "The crystal's relaxation began in space group Imma with 10 atoms in the primitive cell, and didn't keep that symmetry.", "The crystal lies 9 meV per atom above another structure of this formula, one from the Materials Project in space group P-1.", "Against the structure on which the magnetic orders were first compared, the lowest one's relaxation strains the crystal by up to 1.3% and shifts atoms by up to 0.09 Å."], "on_the_method": {"known_error": "None applies, since it gives no value."}}, "run_times": {"this_property": ["The learned potential PET-OMat, first guess at the structure, which DFT may not use (20 atoms): 10 s on 4 vCPUs (AMD EPYC).", "The learned potential PET-OMat, screening and relaxations of candidate slabs, 5 runs: from 58 s (at most 96 atoms, 1 face) to 7.2 min (at most 200 atoms, 3 faces) on 16 vCPUs (AMD EPYC), summing to 16 min.", "r²SCAN+U single point, 15 runs (spin-polarised): from 14 s (20 atoms, 120 k-points) to 12 min (100 atoms, 15 k-points, cell with vacuum) on 16 vCPUs (AMD EPYC), summing to 55 min.", "r²SCAN+U relaxation in a fixed cell, 11 runs (spin-polarised): from 1.8 min (20 atoms, 120 k-points, 6 steps) to 16 min (100 atoms, 12 k-points, cell with vacuum, 10 steps) on 16 vCPUs, summing to 76 min.", "r²SCAN+U single point with band energies, 3 runs (spin-polarised): from 8 s (20 atoms, 75 k-points, bands at 1 k-point) to 8.7 min (100 atoms, 15 k-points, bands at 22 k-points, cell with vacuum) on 16 vCPUs (AMD EPYC), summing to 17 min.", "r²SCAN+U single point with band energies (20 atoms, 30 k-points, bands at 1 k-point, spin-polarised): 12 s on 4 vCPUs (AMD EPYC).", "HSE06 single point with band energies (20 atoms, 30 k-points, bands at 5 k-points, spin-polarised): 64 s on 16 vCPUs (AMD EPYC).", "PBEsol+U single point, 2 runs (20 atoms, 16 k-points, spin-polarised): 10 to 11 s each on 4 vCPUs (AMD EPYC).", "PBEsol+U search for the lowest filling of the orbitals (20 atoms, 16 k-points, spin-polarised, light settings): 2.4 min on 4 vCPUs (AMD EPYC).", "HSE06 single point with band energies (20 atoms, 30 k-points, bands at 5 k-points, spin-polarised): 7.6 min on 16 vCPUs (AMD EPYC).", "Together these used 46 vCPU-hours.", "These runs were for 6 cuts of its faces together."]}}